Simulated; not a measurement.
{"formula": "InGa3P4", "space_group": "P-43m", "property": "point defect", "of": {"defect": "interstitial Ga"}, "method": {"name": "r²SCAN supercell at one k-point, searched from several starting structures in PBEsol, corrected for its size, and set against HSE06's band edges", "program": "VASP 6.6.1, with our DFT code for the band edges and the permittivity, and pydefect 0.10.1 for the correction", "known_error": "This sort of defect wasn't checked systematically, but donors' levels deeper than 0.1 eV were 0.4 eV from measured ones on average, and anion vacancies' 0.6 eV; formation energies were 0.5 eV off for Schottky and Frenkel pairs, nearly all in halides, and a like calculation of neutral oxygen vacancies was 0.8 eV off."}, "notes": ["Charges from +3 to +1 were calculated, in a supercell of 48 atoms whose images lie 9.6 Å apart. There, at one mean-value k-point, away from Γ, VASP relaxed six defect structures with PBEsol, and then, with r²SCAN, the best at each charge that the defect held. A relaxation stops, often at its first step in the second functional, once it is predicted to gain under 4 meV more in the first or 8 meV in the second, and that gain is counted. One that runs out of steps may have up to 50 meV left. The size correction (after Kumagai and Oba) uses a static permittivity of 11.9.", "The remaining notes are on the crystal's structure and ground state.", "The gap in r²SCAN is typically 20 to 30% too narrow, by our tests."], "caution": "Some of these results are doubtful; see the notes after them.", "values": {"host_band_gap_eV": 2.04, "stable_charges": [3, 2, 1, 0], "further_charges_may_be_stable": true, "transition_levels": [{"charges": "+3/+2", "above_valence_band_eV": 0.41, "below_conduction_band_eV": 1.64}, {"charges": "+2/+1", "above_valence_band_eV": 0.44, "below_conduction_band_eV": 1.6}, {"charges": "+1/0", "above_valence_band_eV": 2.03, "below_conduction_band_eV": 0.02, "kind": "shallow donor"}], "formation_energy_with_fermi_level_at_valence_band_top_eV": {"+3": 1.47, "+2": 1.88, "+1": 2.32, "0": 4.35}, "formation_energy_with_fermi_level_in_mid_gap_eV": 3.34, "growth_for_these_energies": {"favours_the_defect": "most", "chemical_potentials_from_elements_at_0_K_eV": {"Ga": -0.3}, "in_equilibrium_with": ["the phases into which the crystal would decompose, in its place", "elemental In", "solid GaP from the Materials Project"]}, "opposite_growth": {"chemical_potentials_from_elements_at_0_K_eV": {"Ga": -1.05}, "in_equilibrium_with": ["the phases into which the crystal would decompose, in its place", "elemental P", "solid InP from the Materials Project"], "adds_to_formation_energy_eV": 0.76}, "unpaired_electrons": {"+3": 0, "+2": 1, "+1": 0}, "capture_of_a_carrier": {"charge_before": 2, "captures": "electron", "zero_phonon_line_eV": 1.6, "relaxation_energy_eV": 0.09, "mean_phonon_energy_meV": null, "huang_rhys_factor": null, "classical_barrier_to_nonradiative_capture_eV": null, "emission_peak_if_radiative_eV": 1.51, "emission_width_at_300_K_eV": 0.16}}, "structure": {"cell": {"a": 5.566}, "sites": [["In", "1a", 0, 0, 0], ["Ga", "3c", 0, 0.5, 0.5], ["P", "4e", 0.2602, 0.2602, 0.2602]], "relaxed_in": "r²SCAN", "starting_structure": "an ordered model of a disordered alloy, made by putting other elements into a structure from the Materials Project or the Crystallography Open Database and relaxing it with the learned potential PET-OMat"}, "ground_state": {"method": "r²SCAN", "program": "our DFT code", "energy_above_hull_meV_per_atom": 25, "magnetic_order": "none"}, "repeats": [{"of": "the study of a defect", "report": ["Where the record gives no value, any figure that this repeat has for it isn't a value either.", "With r²SCAN, our DFT code recomputed the charge states that are stable or nearly so, on VASP's structures, with its own PAW files and elemental energies. The conditions of growth, the permittivity and HSE06's shift of the band edges weren't recomputed. Our DFT code's orbitals weren't examined, so VASP's runs decide which states count, and which of them move with a band edge. VASP's values are in brackets. Counting from the valence-band top, it has (+3/+2) at 0.41 eV (0.41 eV); (+2/+1) at 0.44 eV (0.44 eV); (+1/0) shallow, about 0.017 eV from the conduction-band bottom by a hydrogen-like model (shallow, about 0.017 eV from the conduction-band bottom by a hydrogen-like model). The defect's formation energy in mid-gap is 3.33 eV (3.34 eV), and its cost there from its element is 3.03 eV (3.05 eV), and its emission peaks at 1.51 eV (1.51 eV). The band is 0.16 eV wide (0.16 eV) at 300 K. A shallow level comes from our DFT code's own mass, but the search for a deeper state wasn't repeated. The light is that of the transition that was picked from VASP's levels, and its relaxation is 0.09 eV (0.09 eV).", "VASP finds no acceptor level, and the states that our DFT code repeated give none. A shallow level is a hydrogen-like estimate from our DFT code's own mass, and the search for a deeper state wasn't repeated.", "The repeat doesn't remove any doubt that the notes give."], "run_times": {"this_calculation": ["Our DFT code, r²SCAN single point, 5 runs (1 k-point): from 13 s (48 atoms) to 25 s (49 atoms, spin-polarised, charged cell) on 4 vCPUs (AMD EPYC), summing to 82 s.", "pydefect, finite-size charge corrections, 4 runs: 2 to 3 s each on 4 vCPUs (Intel Xeon), summing to 9 s.", "Our DFT code, r²SCAN single point with band energies (8 atoms, 108 k-points, bands at 26 k-points): 8 s on 4 vCPUs (AMD EPYC).", "Together these used 6.6 vCPU-minutes."]}}], "notes_on_the_results": {"notes": ["Aligned by the mean electrostatic potential, HSE06's valence-band top lies 0.25 eV below r²SCAN's, and its conduction-band bottom 0.20 eV above r²SCAN's, whose gap is 1.59 eV with the supercell's settings. Unless it is said below, a deep level stays put while those edges move, so its depth changes by that edge's shift.", "The level (+1/0) is shallow: no supercell had that charge, and a hydrogen-like model with a calculated band mass of 0.18 free-electron masses binds it by roughly 0.017 eV.", "At a charge of +3, it has 4 P at 2.34 Å. At a charge of +2, with one unpaired electron and 34% of the atoms' spin on one Ga, it has 4 P at 2.46 Å, 4 Ga at 2.90 Å and 2 In at 2.96 Å. At a charge of +1, it has 4 P at 2.51 Å, 4 Ga at 2.86 to 2.90 Å and 2 In at 2.93 Å.", "These energies put the crystal 25 meV per atom above its competing phases of other formulas, which is within the functional's error, so it is taken as level with them, which narrows the chemical potentials' range or fixes them. From its element at 0 K, whatever else that would form, it costs 0.30 eV less.", "At a charge of +2 the defect can capture an electron from the conduction-band bottom, which frees 1.60 eV. The atoms then move, by 1.2 amu^½ Å in mass-weighted distance, and give 0.09 eV to phonons, so the emission peaks at 1.51 eV. Of that relaxation, 0.02 eV is the correction for the cell's size, mostly for the ions' polarisation beyond it. The motion and its forces are only those within the cell. They relax too little within the cell for the phonons' energy to be told from noise, but by a classical estimate the band is 0.16 eV wide at half its height at 300 K. As it came, that energy is 34 meV, for a Huang–Rhys factor of 2.7, which is only for information. The two states' parabolas cross 6.2 eV up, which is the classical barrier to capture without light. Any error in HSE06's gap passes into these energies. With so little relaxation the barrier can't be told from noise either. In our tests in GaN, this method's emission peaks were 0.15 to 0.9 eV too low.", "No run was made at a charge of 0, so a deeper state there isn't ruled out. No run was made at a negative charge, since the search stops where PBEsol shows no level of the defect's own for more electrons, so such a state isn't ruled out.", "The size correction reaches 1.7 eV, so the energy at a charge of +3 is less sure. The charge +2 is stable by only 0.02 eV, which is within this method's error, so it may not be stable at all. Each charge's spin was chosen in PBEsol, at a k-point that splits degenerate levels, so a higher one may be the true one. Only its likeliest places were calculated, so a lower one may have been missed. Only the nearest neighbours are listed, so longer bonds may be left out."]}, "run_times": {"this_property": ["Our DFT code, r²SCAN single point (8 atoms, 54 k-points): 6 s on 4 vCPUs (AMD EPYC).", "Our DFT code, HSE06 single point with band energies (8 atoms, 54 k-points, bands at 1 k-point): 13 s on 16 vCPUs (AMD EPYC).", "Our DFT code, r²SCAN single point with band energies (8 atoms, 108 k-points, bands at 4 k-points): 6 s on 4 vCPUs (AMD EPYC).", "Our DFT code, r²SCAN DFPT Γ-point phonons, permittivity and Born charges with their ground state (8 atoms, 5×5×5 k-mesh, 7×7×7 k-mesh for the density and further k-points of its own for the field's response): 20 s on 16 vCPUs (AMD EPYC).", "pydefect, finite-size charge corrections, 11 runs: 2 s each on 4 vCPUs, summing to 22 s.", "Its runs, timed or not, include those on the perfect crystal, and any on an element, but not those behind its hull of competing phases."]}}